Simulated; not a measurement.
{"formula": "Lu2O2(O2)", "space_group": "C2/m", "property": "point defect", "of": {"defect": "Lu vacancy"}, "method": {"name": "HSE06 supercell at one k-point, with the atoms held where r²SCAN left them after a search in PBEsol, and corrected for its size", "program": "VASP 6.6.1, with our DFT code for the band gap and the permittivities, and pydefect 0.10.1 for the correction", "known_error": "This sort of defect wasn't checked systematically, but donors' levels deeper than 0.1 eV were 0.3 eV from measured ones on average, and anion vacancies' 0.5 eV; it binds localised holes less deeply than our study in r²SCAN, by up to 2 eV in the widest gaps."}, "notes": ["Charges from +3 to −3 were calculated, in a supercell of 72 atoms whose images lie 9.5 Å apart. There, at one mean-value k-point, away from Γ, VASP relaxed 27 defect structures with PBEsol, and then, with r²SCAN, the best at each charge that the defect held. A relaxation stops, often at its first step in the second functional, once it is predicted to gain under 4 meV more in the first or 8 meV in the second, and that gain is counted. One that runs out of steps may have up to 50 meV left. The size correction (after Kumagai and Oba) uses a static permittivity of 10.1 to 11.4 by axis.", "The remaining notes are on the crystal's structure and ground state.", "The gap in r²SCAN is typically 20 to 30% too narrow, by our tests."], "caution": "Some of these results are doubtful; see the notes after them.", "structure": {"cell": {"a": 6.762, "b": 3.577, "c": 6.035, "beta": 95.77}, "sites": [["Lu", "4i", 0.1795, 0, 0.2278], ["O", "4i", 0.1454, 0, 0.8535], ["O", "4i", 0.4042, 0, 0.5478]], "relaxed_in": "r²SCAN", "starting_structure": "a calculated one from the Alexandria database"}, "values": {"stable_charges": null, "transition_levels": null}, "ground_state": {"method": "r²SCAN", "program": "our DFT code", "energy_above_hull_meV_per_atom": 25, "magnetic_order": "none"}, "notes_on_the_results": {"notes": ["VASP then ran HSE06 on three of the defect's structures and on the perfect cell, with the atoms held. Those are the states that were stable in r²SCAN or might become so, and the hybrid hasn't tested any other charge. The valence-band top is the perfect cell's highest level, moved by r²SCAN's step from its k-point to the true top, and the gap of 5.9 eV is HSE06's by our DFT code.", "Its levels in HSE06 aren't settled, since not every run finished soundly.", "Counting from the valence-band top, the study from r²SCAN's energies, in the same gap, has (0/−1) not settled; (−1/−2) not settled; (−2/−3) at 2.34 eV. That study's energy at a charge of −2 isn't plain r²SCAN's, whose self-interaction tends to spread a carrier. The trapped hole's energy is taken from its orbital, as calculated in the same structure without that carrier. Not all of that study's levels are settled.", "These further numbers aren't settled. By HSE06's own states, at −2 and −3, (−2/−3) lies 1.97 eV above the valence-band top."]}, "run_times": {"this_property": ["Our DFT code, r²SCAN single point (6 atoms, 128 k-points): 6 s on 4 vCPUs (AMD EPYC).", "Our DFT code, HSE06 single point with band energies (6 atoms, 81 k-points, bands at 8 k-points): 38 s on 16 vCPUs (Intel Xeon).", "Our DFT code, r²SCAN single point with band energies (6 atoms, 256 k-points, bands at 4 k-points): 7 s on 4 vCPUs (Intel Xeon Platinum 8488C).", "Our DFT code, r²SCAN DFPT Γ-point phonons, permittivity and Born charges with their ground state (6 atoms, 128 k-points, further k-points of its own for the field's response): 11 s on 16 vCPUs (AMD EPYC).", "pydefect, finite-size charge corrections, 46 runs: 2 to 5 s each on 4 vCPUs, summing to 2.1 min.", "Its runs, timed or not, include those on the perfect crystal, and the semilocal search for the defect's structures."]}}